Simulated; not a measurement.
{"step": "CH2C(CH)O* + O* → CHC(CH)O* + OH*", "face": "Ru(10-15)", "about": "Part of a network of reactions for the thermal atomic layer deposition of Ru on itself. The slab was cut from the crystal at rev-vdW-DF2's lattice (a = 2.711, c = 4.276 Å), and is 7.2 Å thick, with its lowest 50% of atoms held. It has narrow (0001) terraces, between steps of both close-packed sorts. In rev-vdW-DF2's tests of this slab with Cl, CO and an adatom, a finer k-mesh than the energies' moved an energy of adsorption by up to 0.01 eV (0.6%), a wider cell (where the site was the same) by 0.01 eV (0.6%), and more held layers by 0.13 eV (7.0%), where the percentages are of those energies' mean size.", "method": "Plane-wave PAW DFT in our DFT code. rev-vdW-DF2 made the structures and vibrations, from starts that learned potentials proposed, and r²SCAN+rVV10, optB88-vdW and RPBE are single points on those structures. optB88-vdW is close kin to rev-vdW-DF2, so their agreement shows little, and RPBE has no dispersion, so it binds large fragments too weakly. A star marks what is adsorbed. Each fragment is alone in its cell on a clean face, where a film that grows is crowded and rough. Energies are electronic, with no zero-point energy unless they say so. The slab is Ru80, with its lowest 40 atoms held, in a cell of 1.35 nm² by 22.5 Å, with a dipole correction. Its k-mesh is 2×2 shifted for structures and 3×3 for energies, which are extrapolated from a Gaussian smearing of 0.2 eV. Each energy had a search for lower electronic states. rev-vdW-DF2's also tested for a magnet, and the other methods have spin only where it found one. Wavenumbers are with the slab held still, so by the reduced mass the stretch of a bond to one of its atoms is too low, by up to about half where that atom is much the lighter. Reactants and products are each at their lowest found, and apart, from runs that aren't among those timed here. Atoms count as bonded within 1.22 times the sum of their covalent radii plus 0.1 Å, and hollows of different stacking aren't told apart.", "search": "The learned potential PET-MAD began 18 scans and 40 guesses with the bonds half made, and refined the lowest, which it also tried at 24 other places. Another learned potential climbed from 32 copies of the lowest tops. DFT tried 4 of the lowest paths, and a lower one may exist. Moves between sites and conformers are taken to be faster than the step. One calculator jumped between all these structures, which is the likely cause of any warning on its trajectory's energy.", "known_errors": ["Against 15 barriers of small molecules on Ru, Rh, Ir and NiAl, derived from measurements (three are those of functionals that match molecular beams, one of them RPBE), the mean absolute error was 0.41 eV (46% of the mean size) in rev-vdW-DF2, 0.50 (55%) in r²SCAN+rVV10, 0.35 (39%) in optB88-vdW and 0.16 (18%) in RPBE. On average rev-vdW-DF2 put the 7 from the gas 0.56 eV (77%) too low, the 5 splittings on the surface 0.29 eV (31%) too low and the 3 recombinations 0.28 eV (22%) too high. In rev-vdW-DF2, 29 differences between them of over 0.2 eV (0.87 on average) were 58% off, and 86% had the right sign. So rev-vdW-DF2 missed our pass mark (0.2 eV and 25%, with differences under 50% off and 85% right in sign). RPBE met it. Trends between faces are barely tested. No measured case had a halogen, a precursor or a large ligand, or was on Mo or a silicide.", "A random 162 steps were searched again on PET-MAD alone, about three times as hard and from another seed. In rev-vdW-DF2 its top was over 0.1 eV lower (about 14% of a typical barrier) in 24, and that much higher in 11. Only 10 of the lower ones were converged saddles that lead to the products, and those were at most 0.5 eV lower.", "As a test of the program alone, VASP made r²SCAN+rVV10 single points on the same structures for 1099 steps of smaller fragments without spin. Its barriers differed from our DFT code's by a mean 0.004 eV (0.6% of their mean size), and by at most 0.03."], "outcome": "The top is a saddle that was converged on DFT's forces, with a negative curvature along its mode. DFT relaxations from its two sides gave the structures before and after it. Those could stop at 0.05 eV/Å, so either may be a shelf and no true minimum.", "top_above_the_reactants_eV": {"rev-vdW-DF2": 1.66, "r²SCAN+rVV10": 1.77, "optB88-vdW": 1.69, "RPBE": 1.87, "range": "0.21 eV, 12% of their mean size (0.11 eV without RPBE)"}, "reaction_energy_eV": {"rev-vdW-DF2": 0.43, "r²SCAN+rVV10": 0.43, "optB88-vdW": 0.37, "RPBE": 0.52, "range": "0.15 eV, 34% of their mean size (0.06 eV without RPBE)", "signs": "agree"}, "rates": {"about": "By transition-state theory, at kT/h over the highest in free energy of the top and the two sides, with no tunnelling, diffusion or count of equivalent paths. Where two fragments meet, a constant is per site, and is to be multiplied by both coverages. The adsorbate's atoms vibrate harmonically on a rigid slab, with imaginary modes and those under 50 cm⁻¹ raised to that, which understates the entropy of what is loosely bound.", "°C": [200, 300, 400], "forward": {"rev-vdW-DF2_zero_point_change_to_the_top_eV": -0.12, "rev-vdW-DF2_prefactor_over_the_top_at_300_°C_per_s": "9.7e+12", "log10_rate_constant_per_s": {"rev-vdW-DF2": [-3.4, -0.5, 1.6], "r²SCAN+rVV10": [-4.6, -1.4, 0.8], "optB88-vdW": [-3.8, -0.8, 1.3], "RPBE": [-5.7, -2.4, 0.0], "range": [2.3, 1.9, 1.6], "range_without_RPBE": [1.2, 0.9, 0.8]}}, "backward": {"rev-vdW-DF2_zero_point_change_to_the_top_eV": -0.17, "rev-vdW-DF2_prefactor_over_the_top_at_300_°C_per_s": "4.4e+12", "log10_rate_constant_per_s": {"rev-vdW-DF2": [1.3, 3.3, 4.8], "r²SCAN+rVV10": [0.1, 2.3, 3.9], "optB88-vdW": [0.3, 2.5, 4.0], "RPBE": [0.0, 2.2, 3.8], "range": [1.3, 1.1, 1.0], "range_without_RPBE": [1.2, 1.0, 0.9]}}}, "in_rev-vdW-DF2": {"apart": {"CH2C(CH)O*": "C to 3 Ru; H to 1 Ru; C to 2 Ru; C to 1 Ru; O to 1 Ru", "O*": "O to 2 Ru", "CHC(CH)O*": "C to 2 Ru (×2); C to 1 Ru; O to 1 Ru", "OH*": "O to 2 Ru"}, "along_the_path": {"before": {"eV_against_the_top_on_the_structures_mesh": -1.22, "parting_C4–H5_Å": 1.15, "forming_H5–O8_Å": 2.92, "bonded": "C to 2 Ru (×3); H to 1 Ru; O to 1 Ru; O to 2 Ru"}, "top": {"eV_against_the_top_on_the_structures_mesh": 0.0, "parting_C4–H5_Å": 1.45, "forming_H5–O8_Å": 1.36, "bonded": "C to 2 Ru; C to 1 Ru; C to 3 Ru; O to 1 Ru; O to 2 Ru"}, "after": {"eV_against_the_top_on_the_structures_mesh": -1.1, "parting_C4–H5_Å": 3.33, "forming_H5–O8_Å": 0.97, "bonded": "C to 2 Ru (×2); C to 3 Ru; O to 1 Ru; O to 2 Ru"}}, "at_the_top": {"bonds_to_the_slab_Å": {"C1–Ru(s)": [2.06, 2.11], "C3–Ru(s)": [2.52], "C4–Ru(s)": [2.15, 2.46, 2.52], "O7–Ru(s)": [2.0], "O8–Ru(s)": [2.0, 2.07]}, "own_bonds_Å": {"C1–H2": 1.1, "C1–C3": 1.49, "C3–C4": 1.44, "C4–H6": 1.12, "C3–O7": 1.33}, "bader_charge_e": -1.66, "bader_charges_e": {"C1": -0.34, "H2": 0.05, "C3": 0.58, "C4": -0.43, "H5": 0.36, "H6": 0.05, "O7": -1.02, "O8": -0.91}, "work_function_eV": {"clean": 4.87, "with_it": 5.07}, "d_band_centre_of_the_bonded_atoms_when_clean_eV": -1.44, "largest_move_of_a_slab_atom_Å": 0.1, "wavenumbers_cm-1": "1665i 135 149 266 284 305 325 382 449 508 536 580 606 649 702 843 1031 1059 1154 1196 1211 1275 2806 2937", "structure_Å": "C1 0.00 0.00 0.61; H2 -0.47 0.66 1.36; C3 -0.09 -1.45 0.92; C4 -1.34 -2.15 0.74; H5 -2.60 -1.62 1.20; H6 -1.37 -3.13 1.27; O7 0.96 -2.04 1.49; O8 -3.94 -1.53 1.42; Ru(s) -0.48 0.35 -1.42; Ru(s) 1.82 0.58 -0.15; Ru(s) -0.19 -2.36 -1.42; Ru(s) -2.26 -3.97 -0.74; Ru(s) -2.53 -1.29 -0.82; Ru(s) 2.17 -2.12 -0.10; Ru(s) -4.69 -0.15 0.07; Ru(s) -4.51 -2.83 0.01"}}, "run_times": ["a search for a fragment's poses with the learned potential PET-MAD (87 atoms): 420 s on 16 vCPUs (AMD EPYC).", "a search for a step's saddles with the learned potential PET-MAD (88 atoms): 2,092 s on 16 vCPUs (AMD EPYC).", "rev-vdW-DF2 search for a saddle and its ends in our DFT code, with the learned potential PET-MAD choosing the steps, 2 runs (88 atoms): 778 to 1,753 s each on 16 vCPUs (Intel Xeon).", "rev-vdW-DF2 relaxation of a slab in our DFT code (80 atoms): 45 s on 16 vCPUs (AMD EPYC).", "rev-vdW-DF2 single point on a slab in our DFT code, with a search for lower electronic states, 3 runs (80 to 88 atoms): 29 to 486 s each on 16 vCPUs (AMD EPYC).", "r²SCAN+rVV10 single point on a slab in our DFT code, with a search for lower electronic states, 2 runs (80 to 88 atoms): 156 to 237 s each on 16 vCPUs (AMD EPYC).", "optB88-vdW single point on a slab in our DFT code, with a search for lower electronic states, 2 runs (80 to 88 atoms): 54 to 72 s each on 16 vCPUs (AMD EPYC).", "RPBE single point on a slab in our DFT code, with a search for lower electronic states, 2 runs (80 to 88 atoms): 37 to 95 s each on 16 vCPUs (AMD EPYC, Intel Xeon).", "searches for saddles and their ends with a learned potential, and not DFT (88 atoms): 25 s on one shared H100.", "rev-vdW-DF2 force constants of an adsorbate by finite differences in our DFT code, 2 runs (88 atoms): 490 to 613 s each on 16 vCPUs (AMD EPYC)."]}